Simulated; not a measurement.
{"formula": "Ba2AuSi3", "space_group": "Fmmm", "property": "Mössbauer parameters", "of": {"nucleus": "197Au"}, "method": {"name": "r²SCAN", "program": "dft", "known_error": "Those of linear gold(I) were 11 to 38% too small, and those of square-planar gold(III) up to 1.9 mm/s off, most of all where the measured one is near zero."}, "notes": ["Spin–orbit coupling is left out, which can move the gradients at and beside Au. In our tests it moved some heavy elements' by next to nothing, and Bi's in Bi₂Se₃ by over half.", "The line was fitted to shifts from −1.47 to +2.45 mm/s, so one outside that range may be further off."], "values": {"sites": {"Au": {"isomer_shift_mm_per_s": null, "quadrupole_splitting_mm_per_s": 5.02, "Vzz_1e21_V_per_m2": 47.3, "asymmetry": 0.06, "Vzz_axis": "along b"}}}, "structure": {"cell": {"a": 8.505, "b": 10.062, "c": 14.71}, "sites": [["Ba", "8f", 0.25, 0.25, 0.25], ["Ba", "8h", 0, 0.2468, 0], ["Au", "8i", 0, 0, 0.3336], ["Si", "8i", 0, 0, 0.1621], ["Si", "16n", 0.2448, 0, 0.0812]], "relaxed_in": "r²SCAN", "starting_structure": "a calculated one from the Open Quantum Materials Database"}, "ground_state": {"method": "r²SCAN", "program": "dft", "energy_above_hull_meV_per_atom": 0, "magnetic_order": "none"}, "notes_on_the_results": {"notes": ["The parameters are for atoms at rest. Velocities are for the γ ray of 77.3 keV. The splitting has the sign of eQVzz, for the ground level's tabulated quadrupole moment Q of +547 mb (Stone, IAEA, INDC(NDS)-0833, 2021).", "At Au the isomer shift comes out as +3.85 mm/s.", "By Löwdin's projections in the DFT code, Au's d orbitals hold 9.60 electrons, and dxy + dx²−y² − (dxz + dyz)/2 − dz² is −0.05, with z along the axis of Vzz. These counts move charge from anions to cations, so they compare only between sites with like neighbours, and to about 0.03 electron. A positive imbalance makes Vzz more positive, but uneven p orbitals, which aren't counted, often outweigh it.", "The isomer shift is against a source in Pt, from the density at the nucleus by a straight line that is fitted to the measured shifts of 12 sites. It misses those by nearly a fifth of their range, so the shift isn't given as a value."]}, "run_times": {"this_property": ["r²SCAN single point with electric field gradients (12 atoms, 720 k-points): 46 s on 4 vCPUs (Intel Xeon).", "r²SCAN single point with electric field gradients on a coarser k-mesh as a check (12 atoms, 288 k-points): 1.7 min on 4 vCPUs (Intel Xeon).", "r²SCAN single point (12 atoms, 288 k-points): 11 s on 16 vCPUs (AMD EPYC).", "Together these used 13 vCPU-minutes."]}}